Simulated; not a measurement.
{"formula": "Zr3PdPt2Zn2Al", "space_group": "Amm2", "property": "optical response and colour of a metal", "method": {"name": "r²SCAN", "program": "dft", "known_error": "In our tests on 21 metals, its reflectance near 633 nm missed the measured one by 4 percentage points in the median, but by 19 to 28 in copper, TiN and AuAl₂, and in an earlier test by 38 in VN."}, "notes": ["The spectrum is that of independent particles, without local fields or spin–orbit coupling. The free electrons' damping isn't calculated, but taken as 0.1 eV. The transitions between bands are smeared by 0.1 eV, and their lifetimes, which would smooth peaks and dips, are left out.", "A reflectance is a flat surface's at normal incidence, and the colour is that of its mirror reflection in daylight. They and ε are means over polarisations. The film is free-standing and has that mean ε, and the sunlight is AM1.5G. The sphere is far smaller than the wavelength, and a value for a range is a mean over photon energy.", "The lowest plasmon is taken as the first energy at which ε₁ rises through zero with an ε₂ under 2, or under 5 if that zero is sharp. The strongest peak of energy loss can lie far higher. Over 8 eV ε₁ often grazes zero, so the plasmon can be many eV wide, and another zero could have counted. Its energy hasn't been tested against measurement."], "values": {"unscreened_plasma_energy_of_free_electrons_eV": 3.59, "least_unscreened_plasma_energy_over_polarisations_eV": 2.02, "polarisation_of_plasmon_and_onset": "along a", "lowest_plasmon_eV": 14.38, "interband_onset_eV": null, "reflectance_percent": {"450 nm": 52, "550 nm": 58, "633 nm": 58, "650 nm": 58}, "permittivity_at_633_nm": {"ε1": 2.9, "ε2": 29}, "interband_ε2": {"0.5 eV": 63, "0.75 eV": 39, "1 eV": 21, "1.25 eV": 21, "1.5 eV": 22, "2 eV": 29, "3 eV": 13, "5 eV": 11}, "colour_CIELAB": {"L*": 81, "a*": -1, "b*": 5, "C*": 5}, "sunlight_absorbed_by_an_opaque_piece_percent": 43, "daylight_through_a_10_nm_film_percent": 18, "width_of_hyperbolic_range_eV": 0.0, "absorption_of_a_small_sphere_in_water_um2_per_um3": {"400 to 700 nm": 14, "700 to 1350 nm": 4.9}, "mean_interband_ε2_from_800_to_2500_nm": 30}, "structure": {"cell": {"a": 3.506, "b": 12.552, "c": 7.134}, "sites": [["Zr", "2a", 0, 0, 0], ["Zr", "4d", 0, 0.2048, 0.4045], ["Pd", "2a", 0, 0, 0.5992], ["Pt", "4e", 0.5, 0.1631, 0.1081], ["Zn", "4e", 0.5, 0.1335, 0.7332], ["Al", "2b", 0.5, 0, 0.3477]], "relaxed_in": "r²SCAN", "starting_structure": "a calculated one from the Open Quantum Materials Database"}, "ground_state": {"method": "r²SCAN", "program": "dft", "energy_above_hull_meV_per_atom": 0, "magnetic_order": "none"}, "notes_on_the_results": {"notes": ["The free electrons' plasma energy is 3.59 eV (5.3 along a, 2.5 along b and 2.0 along c). The plasmon is given for light polarised along a, where the crystal conducts best. That polarisation's ε₁ first rises through zero at 1.35 eV, but with an ε₂ of 17 that is too damped to count as a plasmon. The lowest zero that is sharp, or has little loss, is the plasmon at 14.38 eV.", "Up to 8 eV, the mean ε₂ of the transitions between bands has a local peak of 30 at 1.8 eV. For light polarised along a, the ε₂ of the transitions between bands is already over 1 at 0.3 eV, the lowest energy that is looked at, so no onset is given. A clear window, in which it stays under 1 just above the plasmon, is looked for only where the plasmon lies under 5 eV.", "At 633 nm, by axis, ε is −1.4 + 25i along a, 5.6 + 32i along b and 4.5 + 30i along c.", "The absorption of a small sphere of it in water has no strong, clear peak between 0.5 and 5 eV, but rises to 45 μm² per μm³ by 5 eV. The sphere's plasmon needs ε₁ near −3.5 and a small ε₂.", "From 4.22 eV to 5.30 eV, ε₁ is negative for one polarisation and positive for another, and that is the widest of several such stretches. But to count as hyperbolic it has to be larger in size than ε₂ in both, and no such range is 0.05 eV wide. Within that stretch it comes nearest at 4.86 eV, where ε is −2.0 + 13i along a, 1.5 + 9.9i along b and 1.5 + 9.8i along c."]}, "run_times": {"this_property": ["r²SCAN single point with independent-particle optics (9 atoms, 396 k-points, 198-point k-mesh for the optics, 138 bands, k·p interpolation between the k-points): 2.0 min on 4 vCPUs (AMD EPYC)."]}}